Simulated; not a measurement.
{"formula": "BaPtAuSn2", "space_group": "P4/nmm", "property": "plasma frequency and Fermi velocity", "method": {"name": "r²SCAN", "program": "The DFT code and BoltzTraP2 26.3.1", "known_error": "In our tests on 28 metals, its plasma frequencies missed the measured ones by 13% in the median and were mostly too high, most of all in the magnets Fe and FeSn, at 1.7 and 2.6 times the measured."}, "notes": ["BoltzTraP2 interpolated the bands from 544 irreducible k-points. The sums over the Fermi surface are at 300 K, without spin–orbit coupling. The plasma frequency is Drude's, unscreened. All electrons are taken to have one mean free path λ, which isn't calculated. Correlations that make electrons heavier are left out."], "structure": {"origin_choice": 2, "cell": {"a": 4.823, "c": 10.806}, "sites": [["Ba", "2c", 0.25, 0.25, 0.2468], ["Pt", "2c", 0.25, 0.25, 0.6168], ["Au", "2a", 0.75, 0.25, 0], ["Sn", "2b", 0.75, 0.25, 0.5], ["Sn", "2c", 0.25, 0.25, 0.8653]], "relaxed_in": "r²SCAN", "starting_structure": "a calculated one from the Open Quantum Materials Database"}, "values": {"plasma_frequency_eV": 4.67, "rms_fermi_velocity_1e5_m_per_s": 6.77, "resistivity_times_mean_free_path_1e-16_ohm_m2": 16.1, "lowest_plasma_frequency_eV": 3.56, "highest_plasma_frequency_eV": 5.13, "resistivity_times_mean_free_path_along_best_axis_1e-16_ohm_m2": 13.2, "resistivity_times_mean_free_path_along_worst_axis_1e-16_ohm_m2": 28.6}, "ground_state": {"method": "r²SCAN", "program": "dft", "energy_above_hull_meV_per_atom": 0, "magnetic_order": "none"}, "notes_on_the_results": {"notes": ["The plasma frequency is 5.13 eV in the ab plane and 3.56 along c, with a root mean square of 4.67. On their own k-mesh, these sums have 0.46 states per eV and atom at the Fermi level.", "The resistivity times λ is 13.2 × 10⁻¹⁶ Ω m² in the ab plane and 28.6 along c, with a harmonic mean of 16.1."]}, "run_times": {"this_property": ["r²SCAN single point with band energies (10 atoms, 192 k-points, bands at 40 k-points): 23 s on 4 vCPUs (AMD EPYC).", "r²SCAN single point with band energies, 6 runs (10 atoms, 192 k-points): from 11 s (bands at 92 k-points) to 22 s (bands at 544 k-points) on 16 vCPUs (AMD EPYC), summing to 1.7 min.", "BoltzTraP2, band interpolation and Boltzmann transport, 4 runs (10 atoms, 6 bands): from 4 s (40 irreducible k-points) to 8 s (544 irreducible k-points) on 4 vCPUs (AMD EPYC), summing to 24 s.", "Together these used 30 vCPU-minutes."]}}